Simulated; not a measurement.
{"formula": "LiLaNiSn", "space_group": "F-43m", "property": "Mössbauer parameters", "of": {"nucleus": "119Sn"}, "method": {"name": "r²SCAN", "program": "dft", "known_error": "In our tests its isomer shifts missed 27 measured ones by 0.12 mm/s on average, and its splittings were typically a quarter off, and too large for tin(II)."}, "notes": ["The parameters are for atoms at rest. Velocities are for the γ ray of 23.87 keV.", "The isomer shift is against CaSnO₃ or SnO₂, from the density at the nucleus by a straight line that is fitted to the measured shifts of 27 sites. How well it ranks similar crystals hasn't been tested.", "The values leave out spin–orbit coupling.", "The remaining notes are on the crystal's structure and ground state.", "In an intermetallic compound, boride, carbide or silicide of a transition metal, the gap in r²SCAN can be too wide as well as too narrow."], "structure": {"cell": {"a": 6.779}, "sites": [["Li", "4a", 0, 0, 0], ["La", "4c", 0.25, 0.25, 0.25], ["Ni", "4b", 0.5, 0.5, 0.5], ["Sn", "4d", 0.75, 0.75, 0.75]], "relaxed_in": "r²SCAN", "starting_structure": "a calculated one from the Open Quantum Materials Database"}, "values": {"sites": {"Sn": {"isomer_shift_mm_per_s": 1.68, "quadrupole_splitting_mm_per_s": 0}}}, "ground_state": {"method": "r²SCAN", "program": "dft", "energy_above_hull_meV_per_atom": 74, "magnetic_order": "none"}, "notes_on_the_results": {"notes": ["By Löwdin's projections, Sn's valence shell holds 1.35 s and 3.29 p electrons. These counts move charge from anions to cations, so they compare only between sites with like neighbours, and to about 0.03 electron. In a few test crystals an s electron was worth about +3.6 mm/s of shift, and a p electron −0.4."]}, "run_times": {"this_property": ["r²SCAN single point with electric field gradients (4 atoms, 8×8×8 k-mesh): 11 s on 4 vCPUs (Intel Xeon).", "r²SCAN single point (4 atoms, 8×8×8 k-mesh): 14 s on 4 vCPUs (Intel Xeon).", "Together these used 1.7 vCPU-minutes."]}}